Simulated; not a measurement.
{"reaction": "SbMe2(SiH3) → SbMe2 + SiH3", "what": "Loss of SiH3 from dimethyl(silyl)antimony as a radical, in the gas", "ligands": {"Me": "methyl", "SiH3": "silyl"}, "about": "Each species is calculated as one uncharged molecule in vacuum, in its lowest form found, whatever its form in a real solid, liquid or vapour. Molecules are chosen to fill series, and some have never been made.", "series": ["Loss of SiH3 from MMe2(SiH3) as a radical, in the gas", "Loss of X from SbMe2X as a radical, in the gas", "Loss of SiH3 from Sb(SiH3)Z2 as a radical, in the gas"], "method": {"program": "The DFT code, in Gaussian basis sets, with all electrons and scalar relativity (X2C).", "structures": "Shapes, conformers and spins were searched with the learned potential OrbMol-v2. The lowest few of each spin were then relaxed in PBE0-D3(BJ), which also gave the harmonic vibrations. That used x2c-TZVPPall on C and H, and the energies' basis on other atoms.", "energies": "Single points on those structures, each with a search for lower electronic states, in x2c-TZVPPall (quadruple zeta from K on) with added diffuse functions, and with no counterpoise correction. Open shells are unrestricted, and so is a singlet where that lowers it. Each species has the spin that is lowest in ωB97M-V, which is the main method. ωB97M(2) is a double hybrid.", "CCSD(T)": "On restricted Hartree–Fock orbitals, in x2c-TZVPPall, plus MP2's change on going to x2c-QZVPPall with added diffuse functions. Hf to Hg instead have cc-pwCVTZ-PP and cc-pwCVQZ-PP, with core potentials. The valence is correlated, with any shells just under it, and the rest is frozen. It isn't extrapolated to a complete basis.", "thermal_terms": "An ideal gas at 1 bar, of rigid rotors with PBE0-D3(BJ)'s unscaled harmonic vibrations. The entropy of modes under about 100 cm⁻¹ is damped by Grimme's formula. Only one conformer counts, so entropies and free energies of floppy molecules are rough. All the methods share these terms, and the spin–orbit shift.", "charges_and_bond_orders": "Intrinsic charges and spin populations come from the DFT code's own form of intrinsic atomic orbitals, and bond orders are Wiberg–Mayer indices in similar orbitals.", "spin_orbit_coupling": "Its shift is that of self-consistent two-component PBE0, in a triple-zeta basis with spin–orbit core potentials on heavy atoms. A light degenerate radical has its first-order lowering instead, and a free F, Cl or Br atom has its hydride's shift plus that lowering (an atom's from the DFT code's built-in PBE atom)."}, "check_against_measurements": "On 36 measured main-group bond enthalpies (nearly all to H, halogens or alkyls, and none of them to Ga or In), ωB97M-V is off by a mean of 10 kJ/mol (3.1%), and passes the marks that were set beforehand. Its changes between like molecules are 18% off, and 40 of the 40 clear ones have the right sign. The other methods' mean errors are PBE0-D3(BJ) 4.7% on 39, r²SCAN-D4 5.4% on 39, ωB97M(2) 3.3%, CCSD(T) 3.3% on 38. Cases that the two ωB97M functionals were probably fitted to don't count for those.", "check_of_the_search": "Of 139 random reactions that were searched again, with 2.5 times the effort and other random starts, 0 of 263 species and 2 of 32 saddles came out over 4 kJ/mol lower. The largest fall in a barrier was 41 kJ/mol (13%). The reaction enthalpies moved by a mean of 0.1 kJ/mol (0.04%). That leaves out 1 whose repeat hadn't ended.", "products_less_reactants": {"enthalpy_at_298_K_kJ_per_mol": {"ωB97M-V": 242.7, "PBE0-D3(BJ)": 240.1, "r²SCAN-D4": 227.1, "ωB97M(2)": 246.9, "CCSD(T)": 241.3}, "agreement": "The 5 values agree on its sign. They span 20 kJ/mol, or 8% of ωB97M-V's.", "its_parts_kJ_per_mol": {"ωB97M-V electronic energy": 252.8, "spin–orbit shift": -0.7, "PBE0-D3(BJ) zero-point energy": -11.7, "heating to 298 K": 2.3}, "PBE0-D3(BJ)_entropy_at_298_K_J_per_mol_K": 154, "ωB97M-V_Gibbs_energy_at_1_bar_kJ_per_mol": {"298 K": 197, "500 K": 165, "700 K": 134}, "D3(BJ)_dispersion's_part_of_PBE0's_value_kJ_per_mol": 10.5}, "the_broken_bond_in_PBE0-D3(BJ)": {"ligand": "SiH3", "distances_Å": {"Sb–Si": 2.57}, "bond_order": 0.99, "relaxed_force_constant_N_per_m": 138, "ligand's_intrinsic_charge_e": -0.04, "ligand's_Bader_charge_e": -0.02, "electronic_energy_to_part_the_unrelaxed_fragments_kJ_per_mol": 252, "their_relaxation_afterwards_kJ_per_mol": {"the rest": -1, "the ligand": -2}}, "ceilings_on_the_rate": {"method": "A rough ceiling, as no path was searched: the equilibrium constant, times the rate at which the two products would rejoin if every collision of hard spheres 5 Å across did so, and at most kT/h. A barrier to rejoining, a change of spin or the need to line up makes the real rate lower, perhaps by powers of ten. It's the forward rate alone, in the high-pressure limit, so a small molecule at a reactor's pressure can be far slower, and a surface far faster. The rates aren't checked against measurements, and an error of 10 kJ/mol changes one 8-fold at 300 °C. The methods share their entropies, whose error can be tenfold too, and isn't in the spread.", "200 °C": {"log10_of_the_rate_per_s": {"ωB97M-V": -8.8, "PBE0-D3(BJ)": -8.5, "r²SCAN-D4": -7.1, "ωB97M(2)": -9.3, "CCSD(T)": -8.6}, "spread_across_methods_in_powers_of_ten": 2.2, "in_ωB97M-V": {"set_by": "the products' parting", "ΔH_kJ_per_mol": 241, "log10_of_the_prefactor_of_exp(−ΔH/RT)_per_s": 17.8}}, "300 °C": {"log10_of_the_rate_per_s": {"ωB97M-V": -4.2, "PBE0-D3(BJ)": -3.9, "r²SCAN-D4": -2.7, "ωB97M(2)": -4.5, "CCSD(T)": -4.0}, "spread_across_methods_in_powers_of_ten": 1.8, "in_ωB97M-V": {"set_by": "the products' parting", "ΔH_kJ_per_mol": 240, "log10_of_the_prefactor_of_exp(−ΔH/RT)_per_s": 17.7}}, "400 °C": {"log10_of_the_rate_per_s": {"ωB97M-V": -0.9, "PBE0-D3(BJ)": -0.7, "r²SCAN-D4": 0.3, "ωB97M(2)": -1.2, "CCSD(T)": -0.8}, "spread_across_methods_in_powers_of_ten": 1.5, "in_ωB97M-V": {"set_by": "the products' parting", "ΔH_kJ_per_mol": 239, "log10_of_the_prefactor_of_exp(−ΔH/RT)_per_s": 17.6}}}, "species": [{"species": "SbMe2(SiH3)", "name": "dimethyl(silyl)antimony", "formula": "C2H9SbSi", "spin": "singlet", "starts_relaxed": {"by the learned potential": 16, "by DFT, until clearly higher": 1}, "in_PBE0-D3(BJ)": {"bonds_to_the_centre": [{"ligand": "Me", "count": 2, "distances_Å": {"Sb–C": 2.165}, "bond_order": 0.96, "relaxed_force_constant_N_per_m": 202, "ligand's_intrinsic_charge_e": -0.22}, {"ligand": "SiH3", "count": 1, "distances_Å": {"Sb–Si": 2.57}, "bond_order": 0.99, "relaxed_force_constant_N_per_m": 138, "ligand's_intrinsic_charge_e": -0.04}], "angles_degrees": {"C–Sb–C": [95], "C–Sb–Si": [93]}, "centre's_charge_e": {"intrinsic": 0.49, "Bader": 0.69}, "dipole_moment_D": 0.94, "highest_filled_level_eV": -6.56, "orbital_gap_eV": 6.1, "zero_point_energy_kJ_per_mol": 254.8, "entropy_at_298_K_J_per_mol_K": 385, "strongest_harmonic_infrared_bands_[cm⁻¹,km/mol]": [[795, 63], [860, 268], [937, 69], [2184, 87], [2207, 187]], "atoms_Å": "Sb 0.000 0.000 0.000; C 1.819 -0.798 -0.862; H 1.841 -1.878 -0.724; H 2.672 -0.359 -0.345; H 1.875 -0.564 -1.924; C 0.186 1.941 -0.939; H 0.961 2.504 -0.421; H -0.758 2.479 -0.855; H 0.453 1.832 -1.989; Si -1.475 -0.929 -1.888; H -2.837 -0.330 -1.840; H -1.612 -2.406 -1.773; H -0.873 -0.616 -3.215"}}, {"species": "SbMe2", "name": "dimethylantimony", "formula": "C2H6Sb", "spin": "doublet", "⟨S²⟩_in_ωB97M-V": 0.754, "starts_relaxed": {"by the learned potential": 16, "by DFT, until clearly higher": 1}, "in_PBE0-D3(BJ)": {"bonds_to_the_centre": [{"ligand": "Me", "count": 2, "distances_Å": {"Sb–C": 2.16}, "bond_order": 0.97, "relaxed_force_constant_N_per_m": 205, "ligand's_intrinsic_charge_e": -0.23}], "angles_degrees": {"C–Sb–C": [93]}, "centre's_charge_e": {"intrinsic": 0.46, "Bader": 0.7}, "centre's_intrinsic_spin_population": 1.01, "dipole_moment_D": 0.82, "highest_filled_level_eV": -5.53, "orbital_gap_eV": 3.17, "zero_point_energy_kJ_per_mol": 187.7, "entropy_at_298_K_J_per_mol_K": 322, "strongest_harmonic_infrared_bands_[cm⁻¹,km/mol]": [[522, 40], [838, 24], [1455, 16], [3054, 23], [3163, 12]], "atoms_Å": "Sb 0.000 0.000 0.000; C 1.793 -0.312 -1.163; H 2.605 0.291 -0.754; H 2.077 -1.364 -1.120; H 1.621 -0.027 -2.200; C 0.912 -0.697 1.830; H 0.193 -0.646 2.646; H 1.244 -1.728 1.705; H 1.774 -0.073 2.070"}}, {"species": "SiH3", "name": "silyl radical", "formula": "H3Si", "smiles": "[SiH3]", "spin": "doublet", "⟨S²⟩_in_ωB97M-V": 0.751}], "run_times": ["search over shapes, conformers and spins, with the learned potential OrbMol-v2, 3 runs (4 to 13 atoms): 11 to 46 s each on 4 vCPUs (AMD EPYC).", "PBE0-D3(BJ) relaxations and vibrations, in the DFT code, 3 runs (4 to 13 atoms): 9 to 107 s each on 4 vCPUs (AMD EPYC).", "single points in four functionals, with PBE0's charges and bond orders, in the DFT code, 3 runs (4 to 13 atoms): 11 to 78 s each on 4 vCPUs (AMD EPYC).", "PBE0 single points without and with spin–orbit coupling, in the DFT code, 3 runs (4 to 13 atoms): 4 to 20 s each on 4 vCPUs (AMD EPYC).", "CCSD(T) in a triple-zeta basis, and MP2 in a quadruple-zeta one, in the DFT code (13 atoms): 42 s on 16 vCPUs (AMD EPYC).", "CCSD(T) in a triple-zeta basis, and MP2 in a quadruple-zeta one, in the DFT code (9 atoms): 71 s on 8 vCPUs (Intel Xeon).", "CCSD(T) in a triple-zeta basis, and MP2 in a quadruple-zeta one, in the DFT code (4 atoms): 4 s on 4 vCPUs (AMD EPYC).", "PBE0-D3(BJ) single points of the two unrelaxed fragments, in the DFT code (9 atoms): 5 s on 4 vCPUs (AMD EPYC)."]}